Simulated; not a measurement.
{"formula": "SnV2O6", "space_group": "P-31m", "property": "phonon spectrum", "method": {"name": "harmonic phonons by finite displacements in r²SCAN", "program": "Our DFT code for the forces and phonopy 4.13 for the interpolation, with our own scripts for the force constants and sums", "known_error": "In our tests of r²SCAN, 11 of 136 crystals with a measured structure had an imaginary mode, and in 7 crystals whose lowest mode was at 20i to 73i cm⁻¹, VASP's lay within 9 cm⁻¹ of it."}, "notes": ["The force constants are from frozen waves at 14 distinct wavevectors, on a superlattice that is at least 13 Å across.", "Its magnetic state has less symmetry than its space group, as has any distortion that comes with it, which can split modes, and where it makes two kinds of one named point, the softer is listed.", "The electrons are smeared by 0.15 eV, which weakens any anomaly that comes from the Fermi surface.", "The zone's boundary is listed only where a wave doubles the cell.", "The k-points can move a metal's low modes far: in our tests a denser mesh raised one by half in one metal, and made a large imaginary one real in another.", "The spectrum is that of this magnetic state, and weak moments that the real metal lacks could hide an instability.", "The dispersion's lines are in the reciprocal axes of the conventional cell, and run from Γ up to the wave that doubles the primitive cell. A point with * is interpolated, which is least sure for the lowest branches, and can make a real mode imaginary. The moments make some equivalent directions unlike. Each line is only one of those, and its indices don't say which.", "A negative frequency is an imaginary one.", "The values leave out spin–orbit coupling.", "The remaining notes are on the crystal's structure and ground state.", "Without a U, r²SCAN can turn an insulating oxide or halide with moments into a metal.", "r²SCAN can give a metal moments that are too large, or that the real one lacks, and can choose the wrong order."], "caution": "Some of these results are doubtful; see the notes after them.", "values": {"has_imaginary_modes": true, "most_imaginary_frequency_cm-1": -445, "most_imaginary_at": "M", "highest_frequency_cm-1": 770, "optical_frequencies_at_gamma_cm-1": [131, 191, 243, 251, 272, 280, 291, 301, 348, 385, 389, 421, 438, 443, 445, 467, 469, 493, 502, 594, 597, 613, 650, 739], "frequencies_at_zone_boundary_cm-1": {"M": [-445, 127, 141, 152, 158, 192, 209, 274, 275, 289, 307, 317, 342, 382, 396, 401, 459, 460, 480, 492, 516, 555, 557, 587, 649, 660, 749], "L": [-396, 99, 143, 165, 176, 177, 241, 243, 270, 293, 296, 342, 362, 366, 381, 407, 444, 461, 464, 474, 487, 528, 627, 633, 647, 648, 713], "A": [118, 157, 158, 170, 172, 223, 223, 227, 253, 279, 307, 356, 378, 388, 404, 445, 446, 456, 457, 473, 475, 488, 605, 637, 647, 662, 770]}, "dispersion_cm-1": {"(ζ, 0, 0)": {"ζ = 0": [0, 0, 0, 131, 191, 243, 251, 272, 280, 291, 301, 348, 385, 389, 421, 438, 443, 445, 467, 469, 493, 502, 594, 597, 613, 650, 739], "ζ = 1/4": [-184, 82, 110, 150, 183, 193, 217, 224, 275, 285, 333, 355, 363, 374, 377, 422, 458, 463, 474, 493, 497, 543, 572, 594, 634, 651, 742], "ζ = 1/2": [-445, 127, 141, 152, 158, 192, 209, 274, 275, 289, 307, 317, 342, 382, 396, 401, 459, 460, 480, 492, 516, 555, 557, 587, 649, 660, 749]}, "(ζ, ζ, 0)": {"ζ = 0": [0, 0, 0, 131, 191, 243, 251, 272, 280, 291, 301, 348, 385, 389, 421, 438, 443, 445, 467, 469, 493, 502, 594, 597, 613, 650, 739], "ζ = 1/4*": [-174, 121, 137, 163, 194, 201, 206, 259, 273, 284, 322, 337, 362, 372, 388, 417, 441, 445, 473, 498, 502, 515, 576, 620, 640, 656, 745], "ζ = 1/3*": [-34, 124, 140, 178, 185, 201, 223, 262, 285, 300, 323, 332, 363, 372, 383, 422, 429, 432, 478, 490, 498, 509, 580, 628, 641, 656, 747], "ζ = 1/2": [121, 142, 147, 149, 203, 212, 264, 275, 278, 293, 326, 334, 366, 373, 390, 404, 407, 466, 470, 476, 492, 515, 602, 633, 638, 652, 745]}, "(0, 0, ζ)": {"ζ = 0": [0, 0, 0, 131, 191, 243, 251, 272, 280, 291, 301, 348, 385, 389, 421, 438, 443, 445, 467, 469, 493, 502, 594, 597, 613, 650, 739], "ζ = 1/4*": [86, 107, 129, 142, 210, 232, 238, 251, 265, 291, 309, 354, 380, 383, 424, 436, 441, 455, 462, 474, 497, 501, 600, 613, 639, 646, 755], "ζ = 1/2": [118, 157, 158, 170, 172, 223, 223, 227, 253, 279, 307, 356, 378, 388, 404, 445, 446, 456, 457, 473, 475, 488, 605, 637, 647, 662, 770]}}, "density_of_states": {"bin_width_cm-1": 40, "percent_of_modes": [0, 1, 4, 7, 5, 6, 7, 7, 8, 9, 7, 10, 7, 2, 4, 5, 7, 0, 3, 0], "percent_imaginary": 1.1}, "mean_frequency_cm-1": null, "zero_point_energy_meV_per_atom": null, "vibrational_entropy_J_per_K_mol_atoms": null, "isochoric_heat_capacity_J_per_K_mol_atoms": null}, "structure": {"cell": {"a": 4.873, "c": 4.545}, "sites": [["Sn", "1a", 0, 0, 0], ["V", "2d", "1/3", "2/3", 0.5], ["O", "6k", 0.3454, 0, 0.2658]], "relaxed_in": "r²SCAN", "starting_structure": "a calculated one, made by putting other elements into a structure from the Materials Project or the Crystallography Open Database and relaxing it with the learned potential PET-OMat"}, "ground_state": {"method": "r²SCAN", "program": "our DFT code", "energy_above_hull_meV_per_atom": 52, "magnetic_order": "ferromagnetic"}, "notes_on_the_results": {"notes": ["The imaginary modes weren't calculated again with more k-points, although too few can make one where the bands are steep.", "There are imaginary modes at 4 of the 14 wavevectors that were calculated. The lowest calculated mode is 445i cm⁻¹ at M. It has 87% of its kinetic energy on O and 13% on V, and moves the atoms mostly perpendicular to c. O moves furthest. So in r²SCAN the crystal would distort at 0 K, but that functional can invent such a mode in a magnetic metal. In our test it gave a stable ferromagnet (hcp Co) a mode of about 250i cm⁻¹ in two codes, where PBEsol has a real one at 266 cm⁻¹.", "The sums over the modes don't count as values, since they need every mode to be real. With every imaginary mode, which is 1.1% of all, taken as a real one of the same size, the sums over the zone give a mean frequency of 382 cm⁻¹, a zero-point energy of 71.1 meV per atom, and at 298 K an entropy of 16.5 and a heat capacity of 18.6 J/(K·mol of atoms). The lowest gap in the spectrum runs from 662 to 705 cm⁻¹.", "It's calculated as a metal, without LO–TO splitting, so if the real crystal has a gap, the top of each band of modes may be too low.", "The forces are those of its calculated ferromagnetic order at 0 K.", "The remaining notes are on the crystal's structure and ground state.", "A distortion to a lower symmetry strains the crystal by up to 1.2% and shifts atoms by up to 0.06 Å, which is averaged out in the structure that is given."]}, "run_times": {"this_property": ["Our DFT code, r²SCAN single point, 161 runs (spin-polarised): from 18 s (9 atoms, 1,024 k-points) to 5.0 min (36 atoms, 256 k-points) on 16 vCPUs (AMD EPYC), summing to 6.5 h.", "phonopy, phonon spectrum and thermal properties from given force constants (9 atoms): 2 s on 4 vCPUs (AMD EPYC).", "phonopy, phonon density of states from given force constants (9 atoms): 2 s on 4 vCPUs (AMD EPYC).", "phonopy, phonon dispersion from given force constants (9 atoms): 1 s on 4 vCPUs (AMD EPYC).", "Together these used 104 vCPU-hours."]}}